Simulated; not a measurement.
{"formula": "C16H17N3O3", "space_group": "P-1", "property": "electric field gradients and quadrupole couplings", "method": {"name": "r²SCAN+rVV10", "program": "dft", "known_error": "In our tests on 74 crystals, 83 quadrupole couplings of various elements lay typically 10% from the measured ones, and within 25% four times in five, though small ones can be far off."}, "notes": ["The gradients are for atoms at rest. Vzz is the tensor's principal value of largest size. A coupling is the size of eQVzz/h, for the isotope's tabulated quadrupole moment Q (Stone, IAEA, INDC(NDS)-0833, 2021). A site's number counts its element's sites in the structure's order.", "Our tests had no ²H, and no ¹⁴N in a molecule. Where water or a CH₃, NH₃ or NH₄ group turns, a measured coupling is an average, and can be far smaller.", "The remaining notes are on the crystal's structure and ground state.", "In a crystal of molecules, the gap in r²SCAN+rVV10 was typically 35 to 45% narrower than by G₀W₀ in our tests."], "caution": "Some of these results are doubtful; see the notes after them.", "structure": {"cell": {"a": 5.353, "b": 8.374, "c": 16.375, "alpha": 95.36, "beta": 96.63, "gamma": 90.99}, "sites": [["C", "2i", 0.0291, 0.19, 0.0724], ["C", "2i", 0.1128, 0.7647, 0.7935], ["C", "2i", 0.084, 0.1463, 0.2407], ["C", "2i", 0.1396, 0.7416, 0.8768], ["C", "2i", 0.103, 0.1316, 0.3318], ["C", "2i", 0.2245, 0.1002, 0.1059], ["C", "2i", 0.2098, 0.7129, 0.4989], ["C", "2i", 0.2348, 0.2768, 0.7816], ["C", "2i", 0.2533, 0.0788, 0.1898], ["C", "2i", 0.2637, 0.2322, 0.8618], ["C", "2i", 0.3177, 0.5996, 0.4372], ["C", "2i", 0.3615, 0.5992, 0.1068], ["C", "2i", 0.3791, 0.4272, 0.6694], ["C", "2i", 0.3887, 0.556, 0.1872], ["C", "2i", 0.4084, 0.3828, 0.7567], ["C", "2i", 0.4646, 0.2948, 0.9177], ["H", "2i", 0.0573, 0.9362, 0.6517], ["H", "2i", -0.0079, 0.7931, 0.9929], ["H", "2i", 0.0491, 0.7743, 0.4701], ["H", "2i", 0.0764, 0.2295, 0.7382], ["H", "2i", 0.114, 0.2501, 0.3658], ["H", "2i", 0.1437, 0.6414, 0.5445], ["H", "2i", 0.1286, 0.1482, 0.88], ["H", "2i", 0.2465, 0.7127, 0.7544], ["H", "2i", 0.1843, 0.4079, 0.6411], ["H", "2i", 0.2049, 0.5494, 0.0634], ["H", "2i", 0.2911, 0.6688, 0.9011], ["H", "2i", 0.2527, 0.4734, 0.2062], ["H", "2i", 0.3567, 0.0457, 0.0669], ["H", "2i", 0.3483, 0.8039, 0.5283], ["H", "2i", 0.4078, 0.0092, 0.215], ["H", "2i", 0.4365, 0.5516, 0.6655], ["H", "2i", 0.4851, 0.2613, 0.9805], ["O", "2i", 0.2899, 0.4539, 0.4331], ["O", "2i", 0.3038, 0.1033, 0.5854], ["O", "2i", 0.3316, 0.059, 0.3635], ["N", "2i", 0.2922, 0.8972, 0.3542], ["N", "2i", 0.4554, 0.6649, 0.3813], ["N", "2i", 0.4903, 0.832, 0.3854]], "relaxed_in": "r²SCAN+rVV10", "starting_structure": "a measured one from the Crystallography Open Database"}, "values": {"sites": {"C1": {"Vzz_1e21_V_per_m2": 2.81, "asymmetry": 0.15}, "C2": {"Vzz_1e21_V_per_m2": 2.58, "asymmetry": 0.2}, "C3": {"Vzz_1e21_V_per_m2": 2.84, "asymmetry": 0.37}, "C4": {"Vzz_1e21_V_per_m2": 3.07, "asymmetry": 0.11}, "C5": {"Vzz_1e21_V_per_m2": 5.04, "asymmetry": 0.3}, "C6": {"Vzz_1e21_V_per_m2": 2.97, "asymmetry": 0.16}, "C7": {"Vzz_1e21_V_per_m2": 1.4, "asymmetry": 0.21}, "C8": {"Vzz_1e21_V_per_m2": 3.14, "asymmetry": 0.09}, "C9": {"Vzz_1e21_V_per_m2": 2.78, "asymmetry": 0.07}, "C10": {"Vzz_1e21_V_per_m2": 3.08, "asymmetry": 0.09}, "C11": {"Vzz_1e21_V_per_m2": 3.76, "asymmetry": 0.9}, "C12": {"Vzz_1e21_V_per_m2": 2.96, "asymmetry": 0.16}, "C13": {"Vzz_1e21_V_per_m2": 3.58, "asymmetry": 0.31}, "C14": {"Vzz_1e21_V_per_m2": 2.98, "asymmetry": 0.11}, "C15": {"Vzz_1e21_V_per_m2": 2.41, "asymmetry": 0.63}, "C16": {"Vzz_1e21_V_per_m2": 2.97, "asymmetry": 0.17}, "H1": {"Vzz_1e21_V_per_m2": 2.55, "asymmetry": 0.1, "isotope": "2H", "quadrupole_coupling_size_MHz": 0.176, "highest_NQR_line_MHz": 0.136}, "H2": {"Vzz_1e21_V_per_m2": 2.9, "asymmetry": 0.07, "isotope": "2H", "quadrupole_coupling_size_MHz": 0.2, "highest_NQR_line_MHz": 0.153}, "H3": {"Vzz_1e21_V_per_m2": 2.67, "asymmetry": 0.04, "isotope": "2H", "quadrupole_coupling_size_MHz": 0.185, "highest_NQR_line_MHz": 0.14}, "H4": {"Vzz_1e21_V_per_m2": 2.77, "asymmetry": 0.07, "isotope": "2H", "quadrupole_coupling_size_MHz": 0.191, "highest_NQR_line_MHz": 0.147}, "H5": {"Vzz_1e21_V_per_m2": 2.6, "asymmetry": 0.09, "isotope": "2H", "quadrupole_coupling_size_MHz": 0.18, "highest_NQR_line_MHz": 0.139}, "H6": {"Vzz_1e21_V_per_m2": 2.86, "asymmetry": 0.06, "isotope": "2H", "quadrupole_coupling_size_MHz": 0.198, "highest_NQR_line_MHz": 0.151}, "H7": {"Vzz_1e21_V_per_m2": 2.85, "asymmetry": 0.06, "isotope": "2H", "quadrupole_coupling_size_MHz": 0.197, "highest_NQR_line_MHz": 0.151}, "H8": {"Vzz_1e21_V_per_m2": 2.91, "asymmetry": 0.07, "isotope": "2H", "quadrupole_coupling_size_MHz": 0.201, "highest_NQR_line_MHz": 0.154}, "H9": {"Vzz_1e21_V_per_m2": 2.68, "asymmetry": 0.05, "isotope": "2H", "quadrupole_coupling_size_MHz": 0.185, "highest_NQR_line_MHz": 0.141}, "H10": {"Vzz_1e21_V_per_m2": 2.89, "asymmetry": 0.06, "isotope": "2H", "quadrupole_coupling_size_MHz": 0.2, "highest_NQR_line_MHz": 0.153}, "H11": {"Vzz_1e21_V_per_m2": 2.86, "asymmetry": 0.06, "isotope": "2H", "quadrupole_coupling_size_MHz": 0.198, "highest_NQR_line_MHz": 0.151}, "H12": {"Vzz_1e21_V_per_m2": 2.82, "asymmetry": 0.07, "isotope": "2H", "quadrupole_coupling_size_MHz": 0.195, "highest_NQR_line_MHz": 0.149}, "H13": {"Vzz_1e21_V_per_m2": 2.9, "asymmetry": 0.06, "isotope": "2H", "quadrupole_coupling_size_MHz": 0.2, "highest_NQR_line_MHz": 0.153}, "H14": {"Vzz_1e21_V_per_m2": 2.71, "asymmetry": 0.06, "isotope": "2H", "quadrupole_coupling_size_MHz": 0.187, "highest_NQR_line_MHz": 0.143}, "H15": {"Vzz_1e21_V_per_m2": 2.87, "asymmetry": 0.07, "isotope": "2H", "quadrupole_coupling_size_MHz": 0.198, "highest_NQR_line_MHz": 0.152}, "H16": {"Vzz_1e21_V_per_m2": 2.69, "asymmetry": 0.04, "isotope": "2H", "quadrupole_coupling_size_MHz": 0.186, "highest_NQR_line_MHz": 0.141}, "H17": {"Vzz_1e21_V_per_m2": 2.9, "asymmetry": 0.07, "isotope": "2H", "quadrupole_coupling_size_MHz": 0.2, "highest_NQR_line_MHz": 0.153}, "O1": {"Vzz_1e21_V_per_m2": -14.8, "asymmetry": 0.18, "isotope": "17O", "quadrupole_coupling_size_MHz": 9.18, "highest_NQR_line_MHz": 2.74}, "O2": {"Vzz_1e21_V_per_m2": 22.1, "asymmetry": 0.73, "isotope": "17O", "quadrupole_coupling_size_MHz": 13.7, "highest_NQR_line_MHz": 3.79}, "O3": {"Vzz_1e21_V_per_m2": 20.0, "asymmetry": 0.77, "isotope": "17O", "quadrupole_coupling_size_MHz": 12.4, "highest_NQR_line_MHz": 3.4}, "N1": {"Vzz_1e21_V_per_m2": 8.78, "asymmetry": 0.51, "Vzz_axis": "at 43° to its shortest bond (to N)", "isotope": "14N", "quadrupole_coupling_size_MHz": 4.34, "highest_NQR_line_MHz": 3.81}, "N2": {"Vzz_1e21_V_per_m2": -13.1, "asymmetry": 0.57, "Vzz_axis": "at 85° to its shortest bond (to C)", "isotope": "14N", "quadrupole_coupling_size_MHz": 6.49, "highest_NQR_line_MHz": 5.78}, "N3": {"Vzz_1e21_V_per_m2": -5.48, "asymmetry": 0.4, "Vzz_axis": "at 88° to its shortest bond (to O)", "isotope": "14N", "quadrupole_coupling_size_MHz": 2.71, "highest_NQR_line_MHz": 2.3}}}, "ground_state": {"method": "r²SCAN+rVV10", "program": "dft", "energy_above_hull_meV_per_atom": 318, "magnetic_order": "none"}, "notes_on_the_results": {"notes": ["By Löwdin's projections, N1's p orbital along the axis of Vzz holds 0.87 electrons, and the two across it 1.30 each on average; N2's p orbital along the axis of Vzz holds 1.65 electrons, and the two across it 1.10 each on average; N3's p orbital along the axis of Vzz holds 1.31 electrons, and the two across it 1.03 each on average. These counts move charge from anions to cations, so they compare only between sites with like neighbours, and to about 0.03 electron. In our tests such counts followed large changes of a gradient, but not always those of about 10%.", "Where the asymmetry is near 1, Vzz's sign and axis say little.", "The remaining notes are on the crystal's structure and ground state.", "Its volume ends 5% smaller than in the measured structure from which it began. The calculation leaves out thermal and zero-point expansion."]}, "run_times": {"this_property": ["r²SCAN+rVV10 single point with electric field gradients (78 atoms, 60 k-points): 37 s on 16 vCPUs (Intel Xeon).", "r²SCAN+rVV10 single point (78 atoms, 60 k-points): 57 s on 16 vCPUs (Intel Xeon).", "Together these used 25 vCPU-minutes."]}}